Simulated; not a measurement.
{"formula": "Sr3ZnRhO6", "space_group": "R-3c", "property": "surface energy and work function", "of": {"face": "(1 0 -1 1)", "terminations": ["Sr, with O at 0.14 Å beneath it as cut", "O, with SrZn at 0.23 Å beneath it as cut"]}, "method": {"name": "r²SCAN on a slab", "program": "dft", "known_error": "In our r²SCAN tests on four faces of Fe and Ni, work functions were 0.25 to 1.0 eV too low, and Fe's mean surface energy matched measurement; other magnets' are untested."}, "notes": ["The slab was started in the crystal's magnetic order, and no other was tried at the face.", "The surface stress is rough: in our test on one face of a metal, it went from 0.8 to 1.9 N/m with the mesh and the thickness.", "The moments are sizes, for each element's outermost atoms, however deep those lie. Each is within a sphere whose radius is about 0.4 of its atom's shortest bond, so a change in that bond at the face changes the value by that alone.", "The cut breaks 22.1 Sr–O (2.47 to 2.72 Å), 4.4 Zn–O (2.08 to 2.21 Å) and 2.2 Rh–O (1.98 Å) bonds per nm², for the two new faces together.", "The slab's two sides differ, so its energy and stress are their means, and any pair of numbers is in the order of the terminations.", "The slab is bare and stoichiometric. A learned potential (PET-OMat) chose its cut and starting positions, from which r²SCAN relaxed it, with its middle held. A reconstruction may have been missed, and no other thickness was tried.", "The remaining notes are on the crystal's structure and ground state.", "r²SCAN can choose the wrong magnetic order, or give one to a crystal that really has none."], "caution": "The crystal's structure or ground state is in some doubt; see the notes after the results.", "values": {"mean_surface_energy_J_per_m2": 1.19, "work_function_eV": [2.92, 3.74], "mean_tensile_surface_stress_averaged_over_directions_N_per_m": 0.5, "outer_atoms_move_out_from_slab_middle_A": [{"Sr": -0.19}, {"O": -0.09}], "moment_within_spheres_of_topmost_atoms_μB": [{"Rh": 0.57}, {"Rh": 0.47}], "their_moment_within_spheres_in_the_crystal_μB": [{"Rh": 0.52}, {"Rh": 0.52}]}, "structure": {"cell": {"a": 9.607, "c": 11.13}, "sites": [["Sr", "18e", 0.3649, 0, 0.25], ["Zn", "6a", 0, 0, 0.25], ["Rh", "6b", 0, 0, 0], ["O", "36f", 0.0202, 0.1726, 0.3877]], "relaxed_in": "r²SCAN", "starting_structure": "a measured one from the Crystallography Open Database", "slab": {"atoms": 88, "thickness_A": 13.1, "surface_cell": {"a": 9.39, "b": 9.61, "gamma": 90.0}}}, "ground_state": {"method": "r²SCAN", "program": "dft", "energy_above_hull_meV_per_atom": 0, "magnetic_order": "ferromagnetic"}, "notes_on_the_results": {"notes": ["The remaining notes are on the crystal's structure and ground state.", "A distortion to a lower symmetry strains the crystal by up to 1.5% and shifts atoms by up to 0.09 Å, which is averaged out in the structure that is given.", "Without a U, the gap in r²SCAN of a compound with moments on an open d shell can be several times too narrow.", "The ground state leaves out spin–orbit coupling, which is strong on Rh, and can change or remove the moments, and with them the order and any gap."]}, "run_times": {"this_property": ["The learned potential PET-OMat, first guess at the structure, which DFT may not use (44 atoms): 13 s on 4 vCPUs (AMD EPYC).", "The learned potential PET-OMat, screening and relaxations of candidate slabs, 4 runs: from 2.7 min (at most 96 atoms, 1 face) to 8.3 min (at most 200 atoms, 4 faces) on 16 vCPUs (AMD EPYC), summing to 21 min.", "r²SCAN relaxation in a fixed cell, 3 runs (88 atoms, spin-polarised, cell with vacuum): from 8.9 min (24 k-points, 8 steps) to 11 min (24 k-points, 6 steps) on 16 vCPUs (AMD EPYC), summing to 30 min.", "r²SCAN single point, 4 runs (spin-polarised): from 2.8 min (44 atoms, 378 k-points) to 7.3 min (88 atoms, 54 k-points, cell with vacuum) on 16 vCPUs (AMD EPYC), summing to 17 min.", "r²SCAN single point, 2 runs (88 atoms, spin-polarised, cell with vacuum): 5.6 min (36 k-points) and 6.8 min (54 k-points) on 32 vCPUs (AMD EPYC).", "r²SCAN single point with band energies (88 atoms, 54 k-points, bands at 14 k-points, spin-polarised, cell with vacuum): 9.8 min on 32 vCPUs (Intel Xeon).", "Together these used 30 vCPU-hours.", "These runs were for 3 cuts of its faces together."]}}